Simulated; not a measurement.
{"material": "GdSi on In₂AsP(110)", "family": "semiconductors under one contact", "design": {"semiconductor": "In2AsP", "face": "(110)", "contact": "GdSi"}, "name": "GdSi on In₂AsP(110)", "semiconductor": "In2AsP", "semiconductor_face": "(110)", "contact": "GdSi", "contact_structure": "FeB type", "contact_space_group": "Pnma", "spin": "none, so any magnetic order is left out", "terminating_element": null, "segregated_element": null, "method": "Periodic cells of alternating semiconductor and contact, each with two interfaces and its own orientation of the contact, which takes the strain. The learned potential PET-MAD chose each cell's endings and arrangement. Our DFT code then relaxed all but the semiconductor's middle in r²SCAN (PAW, 480 eV). A barrier joins r²SCAN's Fermi level to the bulk's HSE06 band edges through the electrostatic potential in that middle, with spin–orbit coupling in the valence edge. It and the interface energy are means of the cell's two interfaces. The interface energy is against the bulk semiconductor and the strained contact, whose strain energy is the learned potential's, at the chemical potentials given, which are in the middle of any range that is left free, and against the pure element for any added atoms. That with no reservoir has each cell at the potentials that favour it least, of those that the two crystals allow with the difference between the two mixed elements held as given. A relaxation has settled once its forces are under 0.12 eV/Å and the next step promises under 0.03 eV, or once they are under 0.35 eV/Å and two steps have gained under 0.03 eV.", "check_against_measurements": {"summary": "The calculated electron barriers were compared with 84 published values, for cleanly laid metals and a few silicides on 16 semiconductors, and their difference between two semiconductors under one contact was 0.42 eV off (root mean square), or 0.38 eV without two partly finished cases. Diamond, SiC, GaN and ZnO were then set aside, as their barriers had been 0.6 to 1.2 eV off in separate checks of changing the contact, and on the other eleven it was 0.30 eV off, against 0.58 eV for predicting none, with barriers that were 0.16 eV too low on average, and nearly 0.4 eV on ZnS, ZnTe and CdTe. The difference between two contacts on one III–V crystal was worse than predicting none, and so was that between two nitrides or other such compounds on Si or Ge. On Ge, counting a later comparison, six of the seven contacts that were calculated under 0.35 eV measure 0.49 to 0.60. The ordered alloys, InAs, GaSb, AlSb, AlP, BP, BAs, BeTe, CdSe, the polar faces of CdS, compound contacts on any of these but Si and Ge, hole barriers, interface energies and the effect of changing the face are unchecked.", "properties": {"electron barrier": {"bar": "missed, with an error in a change of 0.42 eV, against a bar of 0.40 and 1.50 for predicting no change, once two partly finished cases are counted", "least_change_taken_as_resolved": "0.45 eV"}}, "failed": {"a barrier's change between two contacts on one III–V crystal": "an error in a change of 0.22 eV, against a bar of 0.40 and 0.17 for predicting no change", "a barrier's change between two nitrides or other such compounds on Si or Ge": "an error in a change of 0.36 eV, against a bar of 0.40 and 0.26 for predicting no change"}}, "known_limit": "Where our DFT code holds a lanthanide's 4f shell in the core, it uses pslibrary's PAW files with an added f projector. That projector was set by agreement with VASP, so a repeat in VASP isn't wholly independent.", "notes": ["arsenic's chemical potential is against its layers as r²SCAN relaxed them, which lie much further apart than in grey arsenic", "the 4f electrons of Gd are held in the core, as for a trivalent atom", "every interface is clean and at 0 K; the search lets the outer 3 to 4 Å of each crystal mix, which for a reactive metal can take up most or all of the contact, as that may be only 11 Å thick", "the search is short and can miss the lowest arrangement, and the barriers have no image lowering or band bending", "the k-mesh is shifted to leave out the zone's centre, so states at a band's very edge aren't sampled; a negative barrier means that the Fermi level lies in the band, and its size is rough", "VASP supplied the band edges' small steps from the k-mesh to the true extrema, and the spin–orbit shift", "the learned potential was given Y in place of Gd", "the two mixed elements' chemical potentials differ as the energies of formation of InAs and InP do, or as nearly as the contact allows", "In₂AsP is an ordered crystal, which stands for the alloy with equal parts"], "caution": "Some of these results are doubtful; see the notes after them.", "electron_barrier_eV": -0.24, "hole_barrier_eV": 0.99, "hse06_band_gap_eV": 0.75, "interface_energy_J_per_m2": -0.19, "interface_energy_with_no_reservoir_J_per_m2": 0.52, "values_are": "means over the cells", "cells_without_a_result": 0, "barrier_standard_error_eV": 0.14, "barrier_standard_error_is": "from these cells' scatter", "chemical_potentials_against_the_elements_eV": {"In": -0.37, "As": -0.39, "P": -0.37, "Gd": -0.91, "Si": -0.91}, "cells": [{"contact_face": "(101)", "contact_strains_percent": [5.5, -4.8], "area_angstrom2": 76.5, "formula": "As19Gd31In35P18Si24", "electron_barrier_eV": -0.25, "hole_barrier_eV": 1.0, "interface_energy_J_per_m2": -0.18, "rough_electron_barriers_at_the_semiconductors_upper_and_lower_faces_from_the_field_in_its_middle_eV": [-0.5, 0.0], "depth_of_the_deepest_atom_whose_bonding_differs_from_the_bulks_angstrom": 4.1, "k_mesh": [4, 4, 1], "largest_force_eV_per_angstrom": 0.047, "relaxation_settled": true, "thickest_mixed_layer_angstrom": 3.0, "contact_atoms": 55, "contact_atoms_over_3.6_angstrom_from_the_semiconductors": 38, "structure_from_the_learned_potential": {"lattice_angstrom": [[4.248, 6.001, 0.0], [-8.496, 6.001, 0.0], [-3.972, 1.386, 41.178]], "species": ["Si", "Si", "Si", "Si", "Si", "Si", "Gd", "Gd", "Gd", "Gd", "Gd", "P", "Gd", "P", "In", "As", "P", "As", "In", "Gd", "Gd", "As", "In", "In", "In", "P", "P", "In", "In", "In", "P", "As", "As", "As", "In", "In", "In", "In", "P", "In", "P", "In", "P", "As", "As", "As", "In", "In", "In", "In", "P", "In", "P", "In", "P", "As", "As", "As", "In", "In", "In", "In", "P", "In", "P", "In", "P", "As", "In", "In", "In", "As", "As", "In", "P", "In", "P", "P", "In", "In", "As", "In", "In", "Gd", "As", "As", "As", "Gd", "Gd", "Gd", "Gd", "Gd", "Gd", "Si", "Si", "Si", "Si", "Si", "Si", "Si", "Si", "Gd", "Gd", "Gd", "Gd", "Gd", "Gd", "Gd", "Gd", "Si", "Si", "Si", "Si", "Si", "Si", "Si", "Si", "Gd", "Gd", "Gd", "Gd", "Gd", "Gd", "Gd", "Gd", "Si", "Si"], "cartesian_positions_angstrom": [[-4.096, 6.6, -16.032], [-1.975, 9.658, -16.008], [-4.158, 8.926, -15.389], [-6.44, 6.038, -15.3], [-0.533, 4.136, -15.144], [1.493, 7.128, -14.903], [-3.654, 4.077, -14.523], [-1.505, 7.011, -14.498], [-0.104, 1.679, -13.623], [-4.927, 7.287, -13.177], [-2.956, 10.267, -13.08], [-1.276, 4.326, -13.023], [1.378, 5.091, -12.495], [-4.806, 4.888, -11.981], [0.166, 8.183, -11.758], [-2.578, 7.836, -11.686], [1.738, 2.513, -11.577], [3.84, 5.901, -11.402], [-2.29, 5.499, -10.62], [-1.089, 2.505, -10.164], [-6.393, 6.267, -10.053], [0.305, 4.93, -9.708], [-5.644, 9.987, -9.468], [-4.089, 3.73, -9.247], [-2.734, 9.187, -9.19], [-6.416, 7.553, -7.593], [-2.084, 1.709, -7.576], [4.164, 6.009, -7.425], [0.086, 6.156, -7.416], [-4.28, 6.01, -7.414], [-2.179, 7.455, -7.366], [-4.248, 4.501, -5.309], [-4.248, 10.502, -5.309], [0.0, 4.501, -5.309], [-2.124, 8.954, -5.309], [-6.372, 8.954, -5.309], [-2.124, 2.953, -5.309], [-4.248, 6.048, -3.186], [-2.124, 7.501, -3.186], [0.0, 0.047, -3.186], [-6.372, 7.501, -3.186], [0.0, 6.048, -3.186], [-2.124, 1.5, -3.186], [-4.248, 4.501, -1.062], [-4.248, 10.502, -1.062], [0.0, 4.501, -1.062], [-2.124, 8.954, -1.062], [-6.372, 8.954, -1.062], [-2.124, 2.953, -1.062], [-4.248, 6.048, 1.062], [-2.124, 7.501, 1.062], [0.0, 0.047, 1.062], [-6.372, 7.501, 1.062], [0.0, 6.048, 1.062], [-2.124, 1.5, 1.062], [-4.248, 4.501, 3.186], [-4.248, 10.502, 3.186], [0.0, 4.501, 3.186], [-2.124, 8.954, 3.186], [-6.372, 8.954, 3.186], [-2.124, 2.953, 3.186], [-4.248, 6.048, 5.309], [-2.124, 7.501, 5.309], [0.0, 0.047, 5.309], [-6.372, 7.501, 5.309], [0.0, 6.048, 5.309], [-2.124, 1.5, 5.309], [-4.256, 10.362, 7.3], [-2.121, 3.063, 7.332], [-2.088, 8.922, 7.428], [-6.423, 8.905, 7.433], [0.019, 4.556, 7.529], [-4.268, 4.552, 7.532], [4.175, 5.953, 9.289], [-2.063, 1.55, 9.369], [0.007, 6.225, 9.599], [-6.413, 7.416, 9.61], [-2.156, 7.594, 9.638], [-4.201, 6.036, 9.727], [1.364, 3.367, 11.357], [-4.606, 10.431, 11.462], [-1.456, 2.201, 11.742], [-2.411, 8.799, 11.962], [-7.009, 6.285, 12.23], [-4.537, 4.919, 12.244], [0.301, 5.783, 12.238], [-5.503, 8.346, 13.672], [-2.058, 5.818, 13.6], [0.401, 8.579, 13.696], [2.404, 5.287, 14.014], [-0.128, 2.614, 14.362], [-3.028, 8.919, 15.275], [-5.096, 5.912, 15.304], [-8.012, 5.866, 15.493], [-6.087, 8.866, 15.868], [-2.4, 4.013, 15.85], [-0.401, 6.988, 15.906], [-4.631, 3.306, 16.638], [-2.589, 6.342, 16.674], [-7.449, 7.498, 17.17], [-5.174, 10.631, 17.086], [0.231, 4.435, 17.236], [-1.966, 1.424, 17.159], [-4.66, 7.868, 18.302], [-6.739, 4.836, 18.294], [-3.113, 4.492, 18.893], [-0.985, 7.491, 18.894], [0.507, 1.95, 19.971], [2.641, 4.955, 19.94], [-0.388, 4.833, 20.121], [-2.512, 1.829, 20.109], [-5.269, 6.037, 20.53], [-3.146, 9.038, 20.53], [-5.362, 8.359, 21.304], [-7.483, 5.35, 21.306], [-1.753, 3.543, 21.676], [0.372, 6.549, 21.683], [-2.644, 6.424, 21.847], [-4.77, 3.426, 21.852], [0.972, 3.877, 22.895], [-1.17, 0.881, 22.901], [-5.96, 6.526, 23.544], [-3.865, 9.542, 23.561], [-2.341, 4.004, 24.573], [-0.237, 6.943, 24.608], [-3.21, 6.915, 24.655], [-5.392, 3.794, 24.7]]}, "structure_relaxed_in_r2scan": {"lattice_angstrom": [[4.248, 6.001, 0.0], [-8.496, 6.001, 0.0], [-3.929, 1.458, 41.312]], "species": ["Si", "Si", "Si", "Si", "Si", "Si", "Gd", "Gd", "Gd", "Gd", "Gd", "P", "Gd", "P", "In", "As", "P", "As", "In", "Gd", "Gd", "As", "In", "In", "In", "P", "P", "In", "In", "In", "P", "As", "As", "As", "In", "In", "In", "In", "P", "In", "P", "In", "P", "As", "As", "As", "In", "In", "In", "In", "P", "In", "P", "In", "P", "As", "As", "As", "In", "In", "In", "In", "P", "In", "P", "In", "P", "As", "In", "In", "In", "As", "As", "In", "P", "In", "P", "P", "In", "In", "As", "In", "In", "Gd", "As", "As", "As", "Gd", "Gd", "Gd", "Gd", "Gd", "Gd", "Si", "Si", "Si", "Si", "Si", "Si", "Si", "Si", "Gd", "Gd", "Gd", "Gd", "Gd", "Gd", "Gd", "Gd", "Si", "Si", "Si", "Si", "Si", "Si", "Si", "Si", "Gd", "Gd", "Gd", "Gd", "Gd", "Gd", "Gd", "Gd", "Si", "Si"], "cartesian_positions_angstrom": [[-4.093, 6.506, -16.06], [-1.969, 9.542, -16.035], [-4.174, 8.843, -15.418], [-6.392, 5.904, -15.355], [-0.533, 4.079, -15.207], [1.491, 6.998, -14.995], [-3.63, 3.95, -14.523], [-1.511, 6.904, -14.493], [-0.163, 1.622, -13.652], [-4.917, 7.187, -13.159], [-2.966, 10.177, -13.073], [-1.258, 4.201, -13.014], [1.414, 4.976, -12.536], [-4.789, 4.751, -11.965], [0.22, 8.058, -11.601], [-2.478, 7.681, -11.731], [1.748, 2.389, -11.566], [3.858, 5.825, -11.447], [-2.366, 5.287, -10.762], [-0.937, 2.437, -10.103], [-6.429, 6.144, -9.978], [0.405, 4.928, -9.71], [-5.599, 9.817, -9.433], [-4.037, 3.625, -9.068], [-2.697, 9.072, -9.318], [-6.371, 7.589, -7.558], [-2.183, 1.775, -7.554], [4.12, 5.986, -7.549], [0.063, 6.137, -7.429], [-4.263, 6.021, -7.416], [-2.172, 7.444, -7.373], [-4.248, 4.501, -5.309], [-4.248, 10.502, -5.309], [0.0, 4.501, -5.309], [-2.124, 8.954, -5.309], [-6.372, 8.954, -5.309], [-2.124, 2.953, -5.309], [-4.248, 6.048, -3.186], [-2.124, 7.501, -3.186], [0.0, 0.047, -3.186], [-6.372, 7.501, -3.186], [0.0, 6.048, -3.186], [-2.124, 1.5, -3.186], [-4.248, 4.501, -1.062], [-4.248, 10.502, -1.062], [0.0, 4.501, -1.062], [-2.124, 8.954, -1.062], [-6.372, 8.954, -1.062], [-2.124, 2.953, -1.062], [-4.248, 6.048, 1.062], [-2.124, 7.501, 1.062], [0.0, 0.047, 1.062], [-6.372, 7.501, 1.062], [0.0, 6.048, 1.062], [-2.124, 1.5, 1.062], [-4.248, 4.501, 3.186], [-4.248, 10.502, 3.186], [0.0, 4.501, 3.186], [-2.124, 8.954, 3.186], [-6.372, 8.954, 3.186], [-2.124, 2.953, 3.186], [-4.248, 6.048, 5.309], [-2.124, 7.501, 5.309], [0.0, 0.047, 5.309], [-6.372, 7.501, 5.309], [0.0, 6.048, 5.309], [-2.124, 1.5, 5.309], [-4.277, 10.372, 7.295], [-2.112, 3.058, 7.342], [-2.108, 8.93, 7.435], [-6.44, 8.904, 7.441], [0.015, 4.579, 7.529], [-4.268, 4.533, 7.493], [4.137, 5.977, 9.29], [-2.09, 1.576, 9.382], [-0.017, 6.252, 9.612], [-6.436, 7.381, 9.544], [-2.188, 7.606, 9.626], [-4.233, 6.039, 9.681], [1.357, 3.379, 11.29], [-4.651, 10.453, 11.443], [-1.442, 2.346, 11.727], [-2.431, 8.837, 11.943], [-7.062, 6.313, 12.247], [-4.609, 4.904, 12.164], [0.291, 5.813, 12.231], [-5.515, 8.39, 13.662], [-2.106, 5.821, 13.539], [0.378, 8.606, 13.661], [2.331, 5.334, 14.082], [-0.089, 2.652, 14.376], [-3.06, 8.953, 15.283], [-5.137, 5.946, 15.294], [-8.035, 5.883, 15.534], [-6.053, 8.865, 15.898], [-2.412, 4.036, 15.84], [-0.383, 6.974, 15.88], [-4.627, 3.3, 16.613], [-2.587, 6.354, 16.673], [-7.442, 7.517, 17.208], [-5.169, 10.642, 17.127], [0.237, 4.442, 17.238], [-1.946, 1.438, 17.167], [-4.658, 7.875, 18.325], [-6.731, 4.848, 18.314], [-3.086, 4.472, 18.914], [-0.958, 7.487, 18.893], [0.513, 1.944, 20.026], [2.662, 4.956, 19.995], [-0.376, 4.832, 20.169], [-2.504, 1.824, 20.144], [-5.252, 6.027, 20.58], [-3.125, 9.035, 20.576], [-5.339, 8.344, 21.338], [-7.462, 5.342, 21.344], [-1.725, 3.52, 21.726], [0.412, 6.529, 21.729], [-2.619, 6.413, 21.862], [-4.748, 3.416, 21.901], [0.98, 3.874, 22.967], [-1.153, 0.873, 22.978], [-5.92, 6.5, 23.625], [-3.826, 9.519, 23.617], [-2.31, 3.977, 24.66], [-0.199, 6.935, 24.657], [-3.161, 6.886, 24.67], [-5.343, 3.779, 24.774]]}}, {"contact_face": "(010)", "contact_strains_percent": [6.1, 4.3], "area_angstrom2": 51.0, "formula": "As13Gd17In22P11Si12", "electron_barrier_eV": -0.48, "hole_barrier_eV": 1.23, "interface_energy_J_per_m2": -0.27, "rough_electron_barriers_at_the_semiconductors_upper_and_lower_faces_from_the_field_in_its_middle_eV": [-0.34, -0.61], "k_mesh": [4, 4, 1], "largest_force_eV_per_angstrom": 0.066, "relaxation_settled": true, "thickest_mixed_layer_angstrom": 2.5, "contact_atoms": 29, "contact_atoms_over_3.6_angstrom_from_the_semiconductors": 17, "structure_from_the_learned_potential": {"lattice_angstrom": [[0.0, 6.001, 0.0], [-8.496, 0.0, 0.0], [-2.59, 0.71, 37.989]], "species": ["Si", "Si", "Gd", "Gd", "As", "Gd", "Gd", "In", "P", "In", "Gd", "As", "As", "In", "In", "P", "In", "In", "P", "As", "As", "In", "In", "In", "P", "In", "P", "As", "As", "In", "In", "In", "P", "In", "P", "As", "As", "In", "In", "In", "P", "In", "P", "As", "As", "In", "In", "In", "In", "P", "P", "Gd", "Gd", "As", "As", "Gd", "Gd", "Si", "Si", "Gd", "Si", "Gd", "Si", "Si", "Gd", "Gd", "Si", "Gd", "Si", "Gd", "Si", "Si", "Gd", "Gd", "Si"], "cartesian_positions_angstrom": [[-6.763, 3.804, -14.968], [-2.544, 5.219, -14.836], [-5.552, 0.546, -14.826], [-1.369, 2.206, -14.793], [-7.421, 2.101, -13.209], [-0.056, 4.899, -12.855], [-4.774, 3.649, -12.672], [-2.887, 0.472, -12.349], [-2.204, 3.039, -12.131], [-5.821, 0.492, -11.516], [-0.297, 1.604, -10.735], [-8.423, 4.556, -9.816], [-4.585, 4.73, -9.631], [-6.185, 2.727, -9.455], [-2.352, 3.53, -9.402], [-2.1, 1.547, -7.62], [0.002, 5.949, -7.47], [-4.244, 0.101, -7.381], [-6.412, 1.446, -7.306], [-4.248, 4.501, -5.309], [-8.496, 4.501, -5.309], [-6.372, 2.953, -5.309], [-2.124, 2.953, -5.309], [-4.248, 0.047, -3.186], [-6.372, 1.5, -3.186], [-8.496, 0.047, -3.186], [-2.124, 1.5, -3.186], [-4.248, 4.501, -1.062], [-8.496, 4.501, -1.062], [-6.372, 2.953, -1.062], [-2.124, 2.953, -1.062], [-4.248, 0.047, 1.062], [-6.372, 1.5, 1.062], [-8.496, 0.047, 1.062], [-2.124, 1.5, 1.062], [-4.248, 4.501, 3.186], [-8.496, 4.501, 3.186], [-6.372, 2.953, 3.186], [-2.124, 2.953, 3.186], [-4.248, 0.047, 5.309], [-6.372, 1.5, 5.309], [-8.496, 0.047, 5.309], [-2.124, 1.5, 5.309], [-0.011, 4.407, 7.363], [-4.254, 4.433, 7.401], [-6.378, 2.872, 7.474], [-2.142, 2.862, 7.491], [-8.479, 5.889, 9.439], [-4.272, 5.98, 9.457], [-6.36, 1.606, 9.699], [-2.111, 1.558, 9.712], [-4.085, 2.343, 11.748], [-8.38, 1.872, 11.815], [-0.327, 4.856, 11.845], [-4.55, 5.106, 11.915], [-2.459, 5.627, 13.671], [-6.738, 4.567, 13.692], [-6.015, 1.678, 13.902], [-1.795, 2.497, 13.941], [-8.204, 1.319, 15.707], [-5.149, 6.034, 15.654], [-3.989, 2.901, 15.711], [-0.889, 4.186, 15.652], [-5.802, 1.364, 17.599], [-6.967, 4.311, 17.542], [-2.725, 5.903, 17.531], [-1.544, 2.847, 17.586], [-8.196, 1.27, 19.446], [-5.127, 5.849, 19.413], [-3.938, 2.93, 19.422], [-0.882, 4.353, 19.404], [-5.763, 1.377, 21.292], [-6.942, 4.296, 21.326], [-2.766, 5.908, 21.283], [-1.514, 2.893, 21.272]]}, "structure_relaxed_in_r2scan": {"lattice_angstrom": [[0.0, 6.001, 0.0], [-8.496, 0.0, 0.0], [-2.588, 0.741, 38.071]], "species": ["Si", "Si", "Gd", "Gd", "As", "Gd", "Gd", "In", "P", "In", "Gd", "As", "As", "In", "In", "P", "In", "In", "P", "As", "As", "In", "In", "In", "P", "In", "P", "As", "As", "In", "In", "In", "P", "In", "P", "As", "As", "In", "In", "In", "P", "In", "P", "As", "As", "In", "In", "In", "In", "P", "P", "Gd", "Gd", "As", "As", "Gd", "Gd", "Si", "Si", "Gd", "Si", "Gd", "Si", "Si", "Gd", "Gd", "Si", "Gd", "Si", "Gd", "Si", "Si", "Gd", "Gd", "Si"], "cartesian_positions_angstrom": [[-6.787, 3.794, -15.012], [-2.556, 5.175, -14.852], [-5.543, 0.567, -14.857], [-1.373, 2.206, -14.814], [-7.407, 2.121, -13.199], [-0.066, 4.906, -12.839], [-4.742, 3.596, -12.776], [-2.91, 0.493, -12.428], [-2.169, 3.053, -12.133], [-5.787, 0.459, -11.538], [-0.298, 1.579, -10.692], [-8.399, 4.576, -9.782], [-4.568, 4.789, -9.586], [-6.11, 2.727, -9.528], [-2.342, 3.556, -9.44], [-2.106, 1.573, -7.583], [-0.016, 5.953, -7.478], [-4.258, 0.136, -7.361], [-6.437, 1.474, -7.331], [-4.248, 4.501, -5.309], [-8.496, 4.501, -5.309], [-6.372, 2.953, -5.309], [-2.124, 2.953, -5.309], [-4.248, 0.047, -3.186], [-6.372, 1.5, -3.186], [-8.496, 0.047, -3.186], [-2.124, 1.5, -3.186], [-4.248, 4.501, -1.062], [-8.496, 4.501, -1.062], [-6.372, 2.953, -1.062], [-2.124, 2.953, -1.062], [-4.248, 0.047, 1.062], [-6.372, 1.5, 1.062], [-8.496, 0.047, 1.062], [-2.124, 1.5, 1.062], [-4.248, 4.501, 3.186], [-8.496, 4.501, 3.186], [-6.372, 2.953, 3.186], [-2.124, 2.953, 3.186], [-4.248, 0.047, 5.309], [-6.372, 1.5, 5.309], [-8.496, 0.047, 5.309], [-2.124, 1.5, 5.309], [0.005, 4.408, 7.342], [-4.237, 4.426, 7.362], [-6.358, 2.881, 7.492], [-2.124, 2.867, 7.511], [-8.464, 5.921, 9.405], [-4.24, 5.957, 9.436], [-6.337, 1.579, 9.668], [-2.113, 1.538, 9.679], [-4.212, 2.251, 11.742], [-8.461, 1.915, 11.809], [-0.268, 4.895, 11.791], [-4.486, 5.04, 11.857], [-2.431, 5.6, 13.657], [-6.724, 4.616, 13.69], [-6.053, 1.679, 13.954], [-1.802, 2.496, 13.999], [-8.226, 1.282, 15.772], [-5.156, 5.999, 15.717], [-4.004, 2.95, 15.754], [-0.886, 4.247, 15.716], [-5.776, 1.391, 17.638], [-6.969, 4.298, 17.608], [-2.728, 5.934, 17.577], [-1.517, 2.862, 17.624], [-8.192, 1.27, 19.491], [-5.159, 5.862, 19.464], [-3.942, 2.945, 19.46], [-0.916, 4.365, 19.447], [-5.744, 1.396, 21.349], [-6.946, 4.313, 21.371], [-2.774, 5.95, 21.315], [-1.509, 2.88, 21.307]]}}, {"contact_face": "(001)", "contact_strains_percent": [6.1, 3.7], "area_angstrom2": 102.0, "formula": "As27Gd29In49P24Si22", "electron_barrier_eV": 0.01, "hole_barrier_eV": 0.74, "interface_energy_J_per_m2": -0.11, "rough_electron_barriers_at_the_semiconductors_upper_and_lower_faces_from_the_field_in_its_middle_eV": [-0.04, 0.06], "k_mesh": [4, 2, 1], "largest_force_eV_per_angstrom": 0.089, "relaxation_settled": true, "thickest_mixed_layer_angstrom": 4.6, "contact_atoms": 51, "contact_atoms_over_3.6_angstrom_from_the_semiconductors": 23, "structure_from_the_learned_potential": {"lattice_angstrom": [[8.496, 0.0, 0.0], [0.0, 12.002, 0.0], [-1.943, -1.584, 38.584]], "species": ["Si", "Si", "Gd", "Si", "Gd", "Gd", "As", "Si", "Si", "Gd", "Gd", "As", "Gd", "As", "In", "Gd", "Gd", "Gd", "As", "P", "P", "In", "P", "In", "In", "Gd", "In", "In", "P", "In", "In", "As", "As", "As", "In", "As", "In", "In", "In", "In", "P", "P", "In", "In", "In", "P", "P", "As", "As", "As", "As", "In", "In", "In", "In", "In", "P", "In", "P", "In", "P", "In", "P", "As", "As", "As", "As", "In", "In", "In", "In", "In", "P", "In", "P", "In", "P", "In", "P", "As", "As", "As", "As", "In", "In", "In", "In", "In", "P", "In", "P", "In", "P", "In", "P", "In", "In", "As", "In", "As", "As", "As", "In", "P", "In", "P", "In", "In", "P", "P", "Gd", "In", "In", "As", "Gd", "Gd", "Gd", "As", "As", "Gd", "Si", "Gd", "Gd", "Si", "Si", "Si", "Si", "Gd", "Gd", "Si", "Gd", "Si", "Si", "Si", "Si", "Si", "Gd", "Gd", "Gd", "Gd", "Gd", "Gd", "Si", "Si", "Si", "Si", "Si", "Si", "Gd", "Gd", "Gd"], "cartesian_positions_angstrom": [[6.938, 11.706, -18.018], [6.862, 3.632, -17.795], [0.797, 1.819, -17.744], [6.861, 7.855, -17.75], [0.727, 5.696, -17.666], [0.807, 9.745, -17.513], [2.763, 7.568, -16.862], [2.547, 11.916, -16.584], [2.766, 3.877, -16.524], [5.171, 5.621, -16.148], [5.088, 1.76, -16.024], [6.67, 11.123, -15.71], [3.965, 9.732, -15.453], [7.846, 5.722, -15.119], [0.635, 3.146, -14.92], [7.314, 8.408, -14.542], [2.016, 6.323, -14.44], [0.567, 11.781, -14.301], [3.28, 0.381, -14.276], [1.398, 9.143, -14.168], [5.548, 3.418, -13.79], [4.656, 7.731, -13.171], [1.603, 4.224, -12.714], [5.028, 10.936, -12.527], [3.503, 2.481, -12.372], [7.426, 4.885, -12.312], [6.588, 1.445, -12.223], [0.894, 8.17, -11.78], [6.848, 7.554, -11.741], [3.066, 6.052, -11.405], [0.894, 0.815, -11.286], [4.288, 10.525, -9.826], [0.052, 10.682, -9.666], [8.488, 4.598, -9.616], [6.455, 2.884, -9.62], [4.164, 4.473, -9.6], [6.439, 9.002, -9.559], [2.001, 2.871, -9.446], [2.152, 9.084, -9.355], [4.283, 11.985, -7.526], [6.355, 1.508, -7.455], [6.352, 7.527, -7.456], [4.24, 6.04, -7.45], [8.435, 6.03, -7.448], [8.489, 0.055, -7.415], [2.102, 7.475, -7.397], [2.158, 1.429, -7.351], [0.0, 10.502, -5.309], [0.0, 4.501, -5.309], [4.248, 10.502, -5.309], [4.248, 4.501, -5.309], [6.372, 8.954, -5.309], [6.372, 2.953, -5.309], [2.124, 8.954, -5.309], [2.124, 2.953, -5.309], [0.0, 0.047, -3.186], [6.372, 7.501, -3.186], [0.0, 6.048, -3.186], [6.372, 1.5, -3.186], [4.248, 0.047, -3.186], [2.124, 7.501, -3.186], [4.248, 6.048, -3.186], [2.124, 1.5, -3.186], [0.0, 10.502, -1.062], [0.0, 4.501, -1.062], [4.248, 10.502, -1.062], [4.248, 4.501, -1.062], [6.372, 8.954, -1.062], [6.372, 2.953, -1.062], [2.124, 8.954, -1.062], [2.124, 2.953, -1.062], [0.0, 0.047, 1.062], [6.372, 7.501, 1.062], [0.0, 6.048, 1.062], [6.372, 1.5, 1.062], [4.248, 0.047, 1.062], [2.124, 7.501, 1.062], [4.248, 6.048, 1.062], [2.124, 1.5, 1.062], [0.0, 10.502, 3.186], [0.0, 4.501, 3.186], [4.248, 10.502, 3.186], [4.248, 4.501, 3.186], [6.372, 8.954, 3.186], [6.372, 2.953, 3.186], [2.124, 8.954, 3.186], [2.124, 2.953, 3.186], [0.0, 0.047, 5.309], [6.372, 7.501, 5.309], [0.0, 6.048, 5.309], [6.372, 1.5, 5.309], [4.248, 0.047, 5.309], [2.124, 7.501, 5.309], [4.248, 6.048, 5.309], [2.124, 1.5, 5.309], [2.136, 9.068, 7.295], [2.04, 3.068, 7.352], [4.285, 4.47, 7.388], [6.401, 2.956, 7.39], [4.307, 10.483, 7.421], [8.43, 4.608, 7.54], [8.451, 10.5, 7.536], [6.389, 8.831, 7.552], [2.348, 7.268, 9.056], [4.051, 0.176, 9.378], [1.994, 1.686, 9.513], [4.524, 6.001, 9.508], [8.385, 0.234, 9.539], [6.196, 1.593, 9.571], [6.485, 7.675, 9.95], [0.237, 5.939, 10.046], [2.212, 8.543, 11.158], [3.755, 4.032, 11.455], [3.656, 10.806, 11.684], [2.098, 1.496, 12.299], [6.318, 9.771, 12.18], [6.353, 2.121, 12.274], [8.371, 4.167, 12.345], [8.327, 11.781, 12.346], [6.174, 6.12, 12.418], [0.147, 7.892, 12.741], [1.924, 5.837, 13.771], [1.88, 10.051, 13.806], [4.532, 0.194, 13.814], [4.42, 8.037, 13.888], [4.545, 4.162, 13.995], [1.354, 2.394, 14.87], [7.549, 0.245, 15.124], [7.465, 4.103, 15.231], [5.076, 10.153, 15.182], [7.414, 8.115, 15.253], [5.224, 2.157, 15.326], [5.094, 6.148, 15.344], [0.799, 6.116, 16.603], [0.788, 10.16, 16.596], [0.615, 2.162, 16.999], [3.156, 8.141, 16.608], [3.061, 0.275, 16.459], [3.133, 4.032, 16.618], [6.231, 6.164, 18.063], [6.276, 10.136, 17.961], [6.2, 2.144, 18.055], [0.119, 8.152, 18.099], [0.077, 0.087, 18.118], [0.086, 4.224, 18.157], [4.342, 8.155, 19.29], [4.278, 0.142, 19.342], [4.366, 4.158, 19.487], [2.115, 6.192, 19.375], [1.998, 10.136, 19.475], [2.027, 2.136, 19.543]]}, "structure_relaxed_in_r2scan": {"lattice_angstrom": [[8.496, 0.0, 0.0], [0.0, 12.002, 0.0], [-2.004, -1.702, 38.831]], "species": ["Si", "Si", "Gd", "Si", "Gd", "Gd", "As", "Si", "Si", "Gd", "Gd", "As", "Gd", "As", "In", "Gd", "Gd", "Gd", "As", "P", "P", "In", "P", "In", "In", "Gd", "In", "In", "P", "In", "In", "As", "As", "As", "In", "As", "In", "In", "In", "In", "P", "P", "In", "In", "In", "P", "P", "As", "As", "As", "As", "In", "In", "In", "In", "In", "P", "In", "P", "In", "P", "In", "P", "As", "As", "As", "As", "In", "In", "In", "In", "In", "P", "In", "P", "In", "P", "In", "P", "As", "As", "As", "As", "In", "In", "In", "In", "In", "P", "In", "P", "In", "P", "In", "P", "In", "In", "As", "In", "As", "As", "As", "In", "P", "In", "P", "In", "In", "P", "P", "Gd", "In", "In", "As", "Gd", "Gd", "Gd", "As", "As", "Gd", "Si", "Gd", "Gd", "Si", "Si", "Si", "Si", "Gd", "Gd", "Si", "Gd", "Si", "Si", "Si", "Si", "Si", "Gd", "Gd", "Gd", "Gd", "Gd", "Gd", "Si", "Si", "Si", "Si", "Si", "Si", "Gd", "Gd", "Gd"], "cartesian_positions_angstrom": [[6.876, 11.654, -18.146], [6.88, 3.646, -17.907], [0.797, 1.759, -17.846], [6.804, 7.788, -17.843], [0.718, 5.641, -17.727], [0.788, 9.734, -17.569], [2.78, 7.494, -16.952], [2.623, 11.833, -16.75], [2.794, 3.828, -16.601], [5.205, 5.586, -16.219], [5.262, 1.707, -16.142], [6.884, 11.045, -15.824], [4.099, 9.644, -15.62], [7.909, 5.718, -15.136], [0.638, 3.12, -15.015], [7.417, 8.402, -14.553], [2.098, 6.251, -14.486], [0.75, 11.744, -14.318], [3.455, 0.287, -14.498], [1.531, 9.069, -14.208], [5.63, 3.373, -13.878], [4.733, 7.645, -13.212], [1.675, 4.075, -12.76], [5.054, 10.834, -12.582], [3.576, 2.299, -12.558], [7.517, 4.867, -12.36], [6.546, 1.37, -12.201], [1.0, 8.121, -11.773], [6.93, 7.575, -11.764], [3.223, 5.86, -11.494], [0.918, 0.902, -11.287], [4.296, 10.525, -9.862], [0.035, 10.713, -9.696], [8.45, 4.638, -9.608], [6.446, 2.862, -9.632], [4.109, 4.354, -9.554], [6.45, 8.998, -9.58], [1.878, 2.83, -9.416], [2.13, 9.129, -9.334], [4.283, 11.978, -7.538], [6.356, 1.504, -7.447], [6.334, 7.532, -7.458], [4.228, 6.025, -7.474], [8.421, 6.051, -7.443], [8.484, 0.045, -7.421], [2.095, 7.48, -7.403], [2.149, 1.412, -7.314], [0.0, 10.502, -5.309], [0.0, 4.501, -5.309], [4.248, 10.502, -5.309], [4.248, 4.501, -5.309], [6.372, 8.954, -5.309], [6.372, 2.953, -5.309], [2.124, 8.954, -5.309], [2.124, 2.953, -5.309], [0.0, 0.047, -3.186], [6.372, 7.501, -3.186], [0.0, 6.048, -3.186], [6.372, 1.5, -3.186], [4.248, 0.047, -3.186], [2.124, 7.501, -3.186], [4.248, 6.048, -3.186], [2.124, 1.5, -3.186], [0.0, 10.502, -1.062], [0.0, 4.501, -1.062], [4.248, 10.502, -1.062], [4.248, 4.501, -1.062], [6.372, 8.954, -1.062], [6.372, 2.953, -1.062], [2.124, 8.954, -1.062], [2.124, 2.953, -1.062], [0.0, 0.047, 1.062], [6.372, 7.501, 1.062], [0.0, 6.048, 1.062], [6.372, 1.5, 1.062], [4.248, 0.047, 1.062], [2.124, 7.501, 1.062], [4.248, 6.048, 1.062], [2.124, 1.5, 1.062], [0.0, 10.502, 3.186], [0.0, 4.501, 3.186], [4.248, 10.502, 3.186], [4.248, 4.501, 3.186], [6.372, 8.954, 3.186], [6.372, 2.953, 3.186], [2.124, 8.954, 3.186], [2.124, 2.953, 3.186], [0.0, 0.047, 5.309], [6.372, 7.501, 5.309], [0.0, 6.048, 5.309], [6.372, 1.5, 5.309], [4.248, 0.047, 5.309], [2.124, 7.501, 5.309], [4.248, 6.048, 5.309], [2.124, 1.5, 5.309], [2.138, 9.009, 7.399], [2.022, 3.084, 7.327], [4.294, 4.454, 7.345], [6.469, 3.037, 7.318], [4.307, 10.472, 7.452], [8.472, 4.691, 7.561], [8.45, 10.465, 7.496], [6.391, 8.804, 7.581], [2.481, 7.383, 9.297], [4.164, 0.326, 9.283], [1.979, 1.638, 9.422], [4.64, 6.0, 9.418], [8.345, 0.181, 9.496], [6.282, 1.691, 9.461], [6.579, 7.665, 9.988], [0.379, 5.902, 10.189], [2.68, 7.833, 11.769], [3.432, 4.499, 11.529], [3.732, 11.76, 12.002], [1.496, 1.92, 12.165], [6.057, 9.747, 12.21], [5.987, 1.952, 12.232], [8.03, 4.033, 12.372], [8.092, 11.758, 12.307], [6.093, 6.092, 12.441], [0.124, 7.832, 12.841], [1.678, 5.552, 13.9], [1.899, 10.186, 13.738], [4.56, -0.019, 14.207], [4.354, 7.978, 14.006], [4.424, 4.044, 14.059], [1.384, 2.091, 15.002], [7.471, 0.102, 15.221], [7.388, 3.881, 15.29], [5.065, 9.976, 15.358], [7.368, 7.978, 15.337], [5.063, 2.026, 15.383], [5.04, 5.968, 15.442], [0.662, 5.943, 16.759], [0.713, 10.02, 16.68], [0.491, 2.007, 17.087], [3.026, 7.97, 16.69], [2.984, 0.112, 16.686], [3.023, 3.89, 16.736], [6.179, 6.002, 18.169], [6.224, 9.969, 18.083], [6.108, 2.01, 18.129], [0.098, 7.996, 18.154], [0.032, -0.044, 18.254], [0.021, 4.048, 18.3], [4.296, 7.982, 19.391], [4.244, 0.009, 19.504], [4.31, 4.019, 19.602], [2.049, 6.042, 19.518], [1.973, 9.974, 19.565], [1.961, 1.981, 19.694]]}}], "notes_on_the_results": {"notes": ["at electron barriers under 0.10 eV the Fermi level is inside r²SCAN's own conduction band, whose electrons may hold the barrier up", "in all of its cells the two crystals have mixed, so the interface isn't abrupt: the barrier there is that of the mixed layer found, and not of the contact's own crystal and face, and the interface energy includes the heat of that reaction, as far as this thin cell and short search let it go", "the search could add or remove atoms at the chemical potentials given, as if from a reservoir, and the interface energy includes what that gained; had the two crystals been their only source, with pure elements left over or the alloy's proportions shifted, the same cells would give 0.52 J/m², or less if those elements reacted in turn"]}, "run_times": ["structure search with the learned potential PET-MAD, 3 runs (75 to 151 atoms): 462 to 927 s each on 16 vCPUs (AMD EPYC).", "r²SCAN relaxation in our DFT code, 3 runs (75 to 151 atoms): 127 to 2,499 s each on 16 vCPUs (AMD EPYC).", "r²SCAN single point in our DFT code, 3 runs (75 to 151 atoms): 230 to 1,475 s each on 16 vCPUs (AMD EPYC, Intel Xeon)."]}